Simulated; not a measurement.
{"formula": "K2PuBr6", "space_group": "C2/m", "property": "band gap", "method": {"name": "HSE06, without phonons or spin–orbit coupling", "program": "dft", "known_error": "We have no test on such magnets, and in our tests on four magnetic dioxides of actinides HSE06 missed the measured gap by 0.3 eV on average."}, "notes": ["The least direct gap is taken within one spin.", "HSE06's band edges were sought on its k-mesh, at points where the ground state's bands lie at or near their edges, and where its own levels pointed to a narrower gap. So a place that symmetry doesn't fix is usually taken from those bands, and is only rough.", "Spin–orbit coupling, which is left out, splits a partly filled f shell, and may change this gap markedly.", "Coordinates of k are in the reciprocal axes of the conventional cell.", "The remaining notes are on the crystal's structure and ground state.", "A partly filled 5f shell has several states in r²SCAN, and a calculation can end in one that is up to 0.1 eV per atom above the lowest, with another gap and another ranking of the magnetic orders.", "r²SCAN puts the filled 5f levels of plutonium too high and the empty ones too low, so the real gap may be much wider than r²SCAN's, as it was by 1.5 to 2 eV in our tests of three dioxides.", "r²SCAN+rVV10 can choose the wrong magnetic order, or give one to a crystal that really has none."], "caution": "The crystal's structure or ground state is in some doubt; see the notes after the results.", "values": {"band_gap_eV": 2.2, "gap_type": "indirect, but nearly direct", "valence_top_at": "near k = (0.67, 0, 0)", "conduction_bottom_at": "zone-boundary point k = (0, 0, 0.5)", "least_direct_gap_eV": 2.23, "least_direct_gap_at": "zone-boundary point k = (1, 0, 0)", "band_gap_with_spin_orbit_eV": null}, "structure": {"cell": {"a": 12.897, "b": 7.46, "c": 7.713, "beta": 124.48}, "sites": [["K", "4i", 0.2371, 0, 0.7246], ["Pu", "2a", 0, 0, 0], ["Br", "4i", 0.2528, 0, 0.1649], ["Br", "8j", 0.0477, 0.2529, 0.2964]], "relaxed_in": "r²SCAN+rVV10", "starting_structure": "a calculated one, made by putting other elements into a structure from the Materials Project or the Crystallography Open Database and relaxing it with the learned potential PET-OMat"}, "ground_state": {"method": "r²SCAN+rVV10", "program": "dft", "energy_above_hull_meV_per_atom": 13, "band_gap_eV": 0.94, "band_gap_with_spin_orbit_eV": 0.9, "magnetic_order": "ferromagnetic", "kind_of_order_is_decided_in_this_method": false}, "notes_on_the_results": {"notes": ["Both edges belong to the majority spin.", "HSE06 with spin–orbit coupling isn't set up here for magnets. The change that the coupling makes in r²SCAN+rVV10 would leave a gap of 2.16 eV, but what it does to this partly filled shell there needn't hold in HSE06.", "The remaining notes are on the crystal's structure and ground state.", "The crystal lies 13 meV per atom above another structure of this formula, one from Alexandria in space group P2_1/c.", "The ground state's moments on plutonium are the spins alone, without the orbital moments that spin–orbit coupling brings. The real moments on plutonium, and their order, may be quite different, or they may vanish.", "The magnetic order is undecided, since the lowest states are too close to rank with confidence. The spins lie 7.4 Å or more apart and hardly couple, so they would be paramagnetic at all but the lowest temperatures.", "The gap depends on the order: in r²SCAN+rVV10 and on the same k-points, another state, with opposed spins and no net moment, has a gap that is 0.07 eV wider."]}, "run_times": {"this_property": ["HSE06 single point with band energies, 2 runs (9 atoms, 3×3×3 k-mesh, bands at 6 k-points, spin-polarised): 4.0 to 5.7 min each on 16 vCPUs (AMD EPYC).", "PBEsol+U single point, 3 runs (9 atoms, 2×2×2 k-mesh, spin-polarised): 15 to 65 s each on 4 vCPUs (Intel Xeon), summing to 1.9 min.", "PBEsol+U search for the lowest filling of the orbitals (9 atoms, 2×2×2 k-mesh, spin-polarised, light settings): 2.7 min on 4 vCPUs (Intel Xeon).", "Together these used 2.9 vCPU-hours."]}}